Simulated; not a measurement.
{"series": "Cu(hfac)(vtms)* → Cu(hfac)* + vtms* (vtms is vinyltrimethylsilane, SiC5H12) (hfac is hexafluoroacetylacetonate, C5HO2F6) on θ-CuAl₂(001)", "what_changes": "the layer that covers the face", "about": "These values are gathered from the members' own records, and the series may have further members that aren't given here. A pair of members is compared in the methods that have both. The methods disagree on it if two put it in opposite orders, each by more than any stated margin, and it's otherwise too close to tell if one is within that margin. Signs are counted likewise. A percentage is null where the mean size is within the margin. Agreement between methods doesn't show that they're right.", "quantities": [{"quantity": "the top above the free molecule, in eV", "methods_and_checks": ["Plane-wave PAW DFT. rev-vdW-DF2 made the structures and vibrations, from starts that learned potentials proposed, and r²SCAN+rVV10, optB88-vdW and RPBE are single points on those structures. optB88-vdW is close kin to rev-vdW-DF2, so their agreement shows little. RPBE has no dispersion, so it binds large fragments too weakly, to the slab and to each other. A star marks what is adsorbed. Energies are electronic, with no zero-point energy unless they say so. PET-MAD ran with D3 dispersion. A covered cell keeps its whole layer, and no barrier to getting through that is counted. Against 15 barriers of small molecules on Ru, Rh, Ir and NiAl, derived from measurements (three are those of functionals that match molecular beams, one of them RPBE), the mean absolute error was 0.41 eV (46% of the mean size) in rev-vdW-DF2, 0.50 (55%) in r²SCAN+rVV10, 0.35 (39%) in optB88-vdW and 0.16 (18%) in RPBE. On average rev-vdW-DF2 put the 7 from the gas 0.56 eV (77%) too low, the 5 splittings on the surface 0.29 eV (31%) too low and the 3 recombinations 0.28 eV (22%) too high. In rev-vdW-DF2, 29 differences between them of over 0.2 eV (0.87 on average) were 58% off, and 86% had the right sign. So rev-vdW-DF2 missed our pass mark (0.2 eV and 25%, with differences under 50% off and 85% right in sign). RPBE met it. Trends between faces are barely tested. No measured case had a halogen, a precursor or a large ligand, or was on Mo or a silicide. That check is of clean faces. Among spectators only two values were checked, water's binding among O on Ru and CO's barrier to burning among O on Rh (with 0.44 of a layer, against the measured 0.5), and the mean absolute error was 0.18 eV (20% of the mean size) in rev-vdW-DF2, 0.33 (37%) in r²SCAN+rVV10, 0.18 (21%) in optB88-vdW and 0.27 (30%) in RPBE. These are too few for a pass."], "members": [{"member": "none", "note": "On the lowest proposed path DFT couldn't converge this step's saddle, so the barrier is only an estimate, which may be too high or too low.", "rev-vdW-DF2": -2.33, "r²SCAN+rVV10": -2.47, "optB88-vdW": -2.69, "RPBE": -0.28}, {"member": "CH3CH(CH2)CH3*, 3 in the cell, or 1.6 a nm² (CH3CH(CH2)CH3 is isobutyl, C4H9)", "note": "Its own record lists doubts. ", "rev-vdW-DF2": -2.61, "r²SCAN+rVV10": -2.78, "optB88-vdW": -3.14, "RPBE": -0.07}, {"member": "hfac*, 3 in the cell, or 1.6 a nm² (hfac is hexafluoroacetylacetonate, C5HO2F6)", "note": "Its own record lists doubts. ", "rev-vdW-DF2": -1.5, "r²SCAN+rVV10": -1.72, "optB88-vdW": -2.1, "RPBE": 1.16}, {"member": "C2H5*, 10 in the cell, or 5.5 a nm²", "note": "In DFT a rough band between a minimum of the reactants and one of the products showed no saddle above both, so the top is the highest minimum on it. Its own record lists doubts.", "rev-vdW-DF2": 0.38, "r²SCAN+rVV10": 0.38, "optB88-vdW": 0.0, "RPBE": 1.81}, {"member": "CH3*, 10 in the cell, or 5.5 a nm²", "note": "Its own record lists doubts. ", "rev-vdW-DF2": -0.99, "r²SCAN+rVV10": -1.12, "optB88-vdW": -1.44, "RPBE": 2.12}, {"member": "H*, 25 in the cell, or 13.7 a nm²", "note": "On the lowest proposed path DFT couldn't converge this step's saddle, so the barrier is only an estimate, which may be too high or too low. Its own record lists doubts. ", "r²SCAN+rVV10": -1.92, "optB88-vdW": -2.38, "RPBE": 0.05}, {"member": "Al*, 29 in the cell, or 15.9 a nm²", "note": "On the lowest proposed path DFT couldn't converge this step's saddle, so the barrier is only an estimate, which may be too high or too low. Its own record lists doubts.", "rev-vdW-DF2": -2.59, "r²SCAN+rVV10": -2.84, "optB88-vdW": -2.92, "RPBE": -0.35}, {"member": "Cu*, 40 in the cell, or 21.9 a nm²", "note": "Its own record lists doubts.", "rev-vdW-DF2": -1.9, "r²SCAN+rVV10": -2.74, "optB88-vdW": -2.13, "RPBE": 0.72}]}]}